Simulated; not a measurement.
{"formula": "Mn2AsPO7", "space_group": "Cm", "property": "Bader charges", "method": {"name": "r²SCAN+U (U = 1.7 eV on Mn), with Bader's analysis of the density", "program": "our DFT code", "known_error": "In our tests on over 100 crystals, our DFT code's and VASP's mean charges of an element differed by 0.01 e in the median, and by about 0.3 e at most, in perchlorates, where our DFT code's match a calculation with all the electrons."}, "notes": ["Sites are numbered by element in the order of the structure's list, and are given only where an element's atoms differ by 0.05 e or more.", "A Bader charge is not an oxidation state: in a salt it's usually smaller, and in an alloy it also counts how the atoms share the space.", "Our own script averages the atoms' charges, and gives any maximum of the density on a bond between two like atoms of a non-metal or metalloid to those atoms.", "The remaining notes are on the crystal's structure and ground state.", "In our tests on oxides of divalent Mn or Ni, the gap in r²SCAN with a U was mostly too narrow, by up to 1.8 eV.", "r²SCAN+U can choose the wrong magnetic order, or give one to a crystal that really has none."], "values": {"mean_charges_e": {"Mn": 1.61, "As": 2.9, "P": 3.88, "O": -1.43}, "charges_of_unlike_sites_e": {"O1": -1.29, "O2": -1.49, "O3": -1.56, "O4": -1.57, "O5": -1.28}, "mean_basin_volumes_Å3": {"Mn": 10.7, "As": 7.2, "P": 2.8, "O": 14.5}}, "structure": {"cell": {"a": 6.672, "b": 8.681, "c": 4.696, "beta": 102.37}, "sites": [["Mn", "4b", 0, 0.1928, 0], ["As", "2a", 0.2756, 0, 0.5939], ["P", "2a", 0.7252, 0, 0.4122], ["O", "2a", 0.131, 0, 0.2576], ["O", "2a", 0.5264, 0, 0.5435], ["O", "2a", 0.8972, 0, 0.6876], ["O", "4b", 0.2263, 0.3546, 0.2288], ["O", "4b", 0.265, 0.162, 0.7825]], "relaxed_in": "r²SCAN+U (U = 1.7 eV on Mn)", "starting_structure": "a calculated one from the Open Quantum Materials Database"}, "ground_state": {"method": "r²SCAN+U", "program": "our DFT code", "energy_above_hull_meV_per_atom": 5, "magnetic_order": "antiferromagnetic"}, "run_times": {"this_property": ["Our DFT code, r²SCAN+U single point with Bader charges (22 atoms, 144 k-points, spin-polarised): 50 s on 16 vCPUs (Intel Xeon)."]}}